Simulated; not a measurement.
{"formula": "Cu(SCN)2", "space_group": "P-1", "property": "electronic permittivity and Born charges", "method": {"name": "HSE06 perturbation theory, with the ions held, on the structure from r²SCAN+rVV10, in its magnetic order", "program": "dft", "known_error": "In our tests of HSE06 on 15 magnetic insulators, beside four in which it gave no value or didn't finish, the electronic permittivity was typically 6% from the measured one, and no crystal's mean error was much over 10%, except in two compounds of Eu, whose values were 20 and 51% too high, but no tested crystal was made of layers or chains."}, "notes": ["The indices and the reflectance, at normal incidence, hold well below the gap and above the vibrations, and the polarisability is by Clausius and Mossotti's relation. A single permittivity is a mean over directions, and the single index and the reflectance follow from the mean electronic permittivity. The principal indices are listed lowest first, and the birefringence is their spread.", "Tensors have x along a and y in the plane of a and b, and a Born tensor is that of the atom at its site's listed position, with a row for each direction of the field.", "The structure's stability wasn't tested in HSE06.", "The remaining notes are on the crystal's structure and ground state.", "Without a U, the gap in r²SCAN+rVV10 of a compound with moments on an open d shell can be several times too narrow.", "r²SCAN+rVV10 can choose the wrong magnetic order, or give one to a crystal that really has none."], "caution": "Some of these results are doubtful; see the notes after them.", "structure": {"cell": {"a": 3.829, "b": 5.47, "c": 6.006, "alpha": 79.43, "beta": 85.27, "gamma": 71.05}, "sites": [["Cu", "1a", 0, 0, 0], ["C", "2i", 0.2268, 0.513, 0.7868], ["N", "2i", 0.1621, 0.7196, 0.8379], ["S", "2i", 0.3232, 0.2249, 0.7145]], "relaxed_in": "r²SCAN+rVV10", "starting_structure": "a measured one from the Crystallography Open Database"}, "values": {"electronic_permittivity": 4.36, "refractive_index": 2.09, "principal_refractive_indices": [1.692, 1.875, 2.586], "birefringence": 0.894, "reflectance_below_the_gap": 0.124, "electronic_polarisability_Å3_per_formula_unit": 14.7, "electronic_permittivity_tensor": [[3.67, 1.15, -0.43], [1.15, 6.21, -0.2], [-0.43, -0.2, 3.19]], "born_charges_e": [{"site": "Cu", "mean": 1.93, "tensor": [[1.99, 0.39, -0.05], [0.56, 2.62, -0.67], [-0.15, -0.18, 1.17]]}, {"site": "C", "mean": 1.13, "tensor": [[0.15, 0.7, 0.28], [0.43, 3.18, 0.86], [0.1, 0.06, 0.07]]}, {"site": "N", "mean": -1.25, "tensor": [[-0.52, -0.5, -0.22], [-0.34, -2.82, -0.62], [-0.05, -0.14, -0.41]]}, {"site": "S", "mean": -0.85, "tensor": [[-0.63, -0.39, -0.03], [-0.37, -1.67, 0.09], [0.03, 0.17, -0.25]]}]}, "ground_state": {"method": "r²SCAN+rVV10", "program": "dft", "energy_above_hull_meV_per_atom": 341, "magnetic_order": "antiferromagnetic"}, "notes_on_the_results": {"notes": ["Where the gap without exact exchange is narrow or closed, as it is here, HSE06's electronic permittivity can be far off."]}, "run_times": {"this_property": ["HSE06 single point (14 atoms, 36 k-points, spin-polarised): 34 s on 16 vCPUs (AMD EPYC).", "HSE06 DFPT permittivity and Born charges with their ground state (14 atoms, 36 k-points, 4×4×4 k-mesh for the field's response in a reduced basis, 144-point k-mesh for the sum of the electric susceptibility, 12-point k-mesh for the exact exchange in that response, spin-polarised): 38 min on 32 vCPUs (AMD EPYC).", "Together these used 21 vCPU-hours."]}}